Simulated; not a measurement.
{"formula": "RhAuSn4", "space_group": "Pbam", "property": "Mössbauer parameters", "of": {"nucleus": "197Au"}, "method": {"name": "r²SCAN", "program": "dft", "known_error": "Those of linear gold(I) were 11 to 38% too small, and those of square-planar gold(III) up to 1.9 mm/s off, most of all where the measured one is near zero."}, "notes": ["Spin–orbit coupling is left out, which can move the gradients at and beside Au and Sn. In our tests it moved some heavy elements' by next to nothing, and Bi's in Bi₂Se₃ by over half.", "The line was fitted to shifts from −1.47 to +2.45 mm/s, so one outside that range may be further off.", "The remaining notes are on the crystal's structure and ground state.", "r²SCAN puts grey tin, the reference for Sn, about 0.1 eV per atom too far below white tin, the metal (against the real difference in Mehl et al., arXiv:2010.07168). So a metal's formation energy can be about 0.1 eV too high for each Sn atom, as our fit to measured intermetallics also finds, with a wide scatter. That changes its energy above the hull only where elemental Sn is a competing phase."], "caution": "The crystal's structure or ground state is in some doubt; see the notes after the results.", "structure": {"cell": {"a": 7.22, "b": 7.3, "c": 5.089}, "sites": [["Rh", "2a", 0, 0, 0], ["Au", "2d", 0, 0.5, 0.5], ["Sn", "4g", 0.1559, 0.3578, 0], ["Sn", "4h", 0.1455, 0.1282, 0.5]], "relaxed_in": "r²SCAN", "starting_structure": "a calculated one from the Alexandria database"}, "values": {"sites": {"Au": {"isomer_shift_mm_per_s": null, "quadrupole_splitting_mm_per_s": -1.36, "Vzz_1e21_V_per_m2": -12.8, "asymmetry": 0.04, "Vzz_axis": "towards a neighbouring Sn"}}}, "ground_state": {"method": "r²SCAN", "program": "dft", "energy_above_hull_meV_per_atom": 90, "magnetic_order": "none"}, "notes_on_the_results": {"notes": ["The parameters are for atoms at rest. Velocities are for the γ ray of 77.3 keV. The splitting has the sign of eQVzz, for the ground level's tabulated quadrupole moment Q of +547 mb (Stone, IAEA, INDC(NDS)-0833, 2021).", "At Au the isomer shift comes out as +3.56 mm/s.", "By Löwdin's projections in the DFT code, Au's d orbitals hold 9.58 electrons, and dxy + dx²−y² − (dxz + dyz)/2 − dz² is +0.03, with z along the axis of Vzz. These counts move charge from anions to cations, so they compare only between sites with like neighbours, and to about 0.03 electron. A positive imbalance makes Vzz more positive, but uneven p orbitals, which aren't counted, often outweigh it.", "The isomer shift is against a source in Pt, from the density at the nucleus by a straight line that is fitted to the measured shifts of 12 sites. It misses those by nearly a fifth of their range, so the shift isn't given as a value.", "The remaining notes are on the crystal's structure and ground state.", "Another structure of this formula, one from Alexandria in space group P4/mmm, lies 66 meV per atom below the crystal."]}, "run_times": {"this_property": ["r²SCAN single point with electric field gradients (12 atoms, 700 k-points): 2.0 min on 4 vCPUs (Intel Xeon).", "r²SCAN single point with electric field gradients on a coarser k-mesh as a check (12 atoms, 350 k-points): 2.0 min on 4 vCPUs (Intel Xeon).", "r²SCAN single point (12 atoms, 350 k-points): 34 s on 16 vCPUs (Intel Xeon).", "Together these used 25 vCPU-minutes."]}}